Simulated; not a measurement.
{"formula": "TlH2F3", "space_group": "C2/c", "property": "Bader charges", "method": {"name": "r²SCAN, with Bader's analysis of the density", "program": "our DFT code", "known_error": "In our tests on over 100 crystals, our DFT code's and VASP's mean charges of an element differed by 0.01 e in the median, and by about 0.3 e at most, in perchlorates, where our DFT code's match a calculation with all the electrons."}, "notes": ["A Bader charge is not an oxidation state: in a salt it's usually smaller, and in an alloy it also counts how the atoms share the space.", "Our own script averages the atoms' charges, and gives any maximum of the density on a bond between two like atoms of a non-metal or metalloid to those atoms.", "The values leave out spin–orbit coupling.", "The remaining notes are on the crystal's structure and ground state.", "Without spin–orbit coupling, the gap in r²SCAN of a halide of Tl or Pb is typically about 10% too narrow.", "With spin–orbit coupling a gap in r²SCAN is usually too narrow, so it needn't be nearer the real one than the gap without."], "caution": "The crystal's structure or ground state is in some doubt; see the notes after the results.", "values": {"mean_charges_e": {"Tl": 0.91, "H": 0.74, "F": -0.8}, "mean_basin_volumes_Å3": {"Tl": 27.6, "H": 0.9, "F": 16.0}}, "structure": {"cell": {"a": 8.971, "b": 6.541, "c": 7.754, "beta": 137.04}, "sites": [["Tl", "4e", 0, 0.0861, 0.25], ["H", "8f", 0.0985, 0.3733, 0.7213], ["F", "4e", 0, 0.504, 0.25], ["F", "8f", 0.183, 0.272, 0.7194]], "relaxed_in": "r²SCAN", "starting_structure": "a calculated one from the Alexandria database"}, "ground_state": {"method": "r²SCAN", "program": "our DFT code", "energy_above_hull_meV_per_atom": 2, "magnetic_order": "none"}, "notes_on_the_results": {"notes": ["The remaining notes are on the crystal's structure and ground state.", "The crystal's relaxation moved far from the starting structure."]}, "run_times": {"this_property": ["Our DFT code, r²SCAN single point with Bader charges (12 atoms, 240 k-points): 12 s on 4 vCPUs (AMD EPYC)."]}}